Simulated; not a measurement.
{"formula": "CeZrTaN3", "space_group": "P2_1/m", "property": "Bader charges", "method": {"name": "r²SCAN, with Bader's analysis of the density", "program": "our DFT code", "known_error": "In our tests on over 100 crystals, our DFT code's and VASP's mean charges of an element differed by 0.01 e in the median, and by about 0.3 e at most, in perchlorates, where our DFT code's match a calculation with all the electrons."}, "notes": ["A Bader charge is not an oxidation state: in a salt it's usually smaller, and in an alloy it also counts how the atoms share the space.", "Our own script averages the atoms' charges, and gives any maximum of the density on a bond between two like atoms of a non-metal or metalloid to those atoms.", "Electrons between the atoms, as in an electride, count as an atom's unless the density has a maximum there.", "The values leave out spin–orbit coupling.", "The remaining notes are on the crystal's structure and ground state.", "r²SCAN leaves the 4f electron of trivalent Ce at the Fermi level, which can make an insulator a metal. A partly filled 4f shell has several states in r²SCAN, and a calculation can end in one that is up to 0.1 eV per atom above the lowest."], "values": {"mean_charges_e": {"Ce": 1.73, "Zr": 1.99, "Ta": 1.64, "N": -1.79}, "mean_basin_volumes_Å3": {"Ce": 16.2, "Zr": 12.0, "Ta": 12.9, "N": 11.8}}, "structure": {"cell": {"a": 5.666, "b": 3.272, "c": 8.487, "beta": 103.17}, "sites": [["Ce", "2e", 0.1439, 0.25, 0.1902], ["Zr", "2e", 0.7326, 0.25, 0.4506], ["Ta", "2e", 0.3776, 0.25, 0.8629], ["N", "2e", 0.0617, 0.25, 0.6614], ["N", "2e", 0.5411, 0.25, 0.6576], ["N", "2e", 0.7497, 0.25, 0.0108]], "relaxed_in": "r²SCAN", "starting_structure": "a calculated one from the Alexandria database"}, "ground_state": {"method": "r²SCAN", "program": "our DFT code", "energy_above_hull_meV_per_atom": 2, "magnetic_order": "none"}, "run_times": {"this_property": ["Our DFT code, r²SCAN single point with Bader charges (12 atoms, 594 k-points): 28 s on 16 vCPUs (Intel Xeon)."]}}